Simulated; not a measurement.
{"formula": "SrGaTaO5", "space_group": "C2/c", "property": "band gap", "method": {"name": "HSE06, without phonons or spin–orbit coupling, but for the values that name the coupling", "program": "dft"}, "notes": ["HSE06's band edges were sought on its k-mesh, at points where the ground state's bands lie at or near their edges, and where its own levels pointed to a narrower gap. So a place that symmetry doesn't fix is usually taken from those bands, and is only rough.", "The change that spin–orbit coupling makes to the gap is from HSE06 made self-consistent with it.", "Coordinates of k are in the reciprocal axes of the conventional cell."], "structure": {"cell": {"a": 6.912, "b": 9.239, "c": 7.482, "beta": 113.98}, "sites": [["Sr", "4e", 0, 0.3301, 0.25], ["Ga", "4e", 0, 0.6864, 0.25], ["Ta", "4a", 0, 0, 0], ["O", "4e", 0, 0.062, 0.25], ["O", "8f", 0.0961, 0.2008, 0.5999], ["O", "8f", 0.2003, 0.4402, 0.9129]], "relaxed_in": "r²SCAN", "starting_structure": "a calculated one from the Alexandria database"}, "values": {"band_gap_eV": 5.25, "gap_type": "indirect", "valence_top_at": "near k = (0.3, 0, −0.16)", "conduction_bottom_at": "Γ", "least_direct_gap_eV": 5.32, "least_direct_gap_at": "Γ", "band_gap_with_spin_orbit_eV": 5.22, "least_direct_gap_with_spin_orbit_eV": 5.29}, "ground_state": {"method": "r²SCAN", "program": "dft", "energy_above_hull_meV_per_atom": 0, "band_gap_eV": 4.17, "band_gap_with_spin_orbit_eV": 4.12, "magnetic_order": "none"}, "notes_on_the_results": {"notes": ["At their nearest, the two edges' k-points lie 0.28 Å⁻¹ apart."], "on_the_method": {"known_error": "In our tests on 35 oxides of early transition metals to which it gave over 4 eV, HSE06's gap was always wider than the measured one, mostly an edge of absorption, by 1.0 eV on average."}}, "run_times": {"this_property": ["HSE06 single point with band energies, 2 runs (16 atoms): 18 s (24 k-points, bands at 3 k-points) and 32 s (3×3×3 k-mesh, bands at 1 k-point) on 16 vCPUs (AMD EPYC).", "HSE06+SOC single point with band energies (16 atoms, 3×3×3 k-mesh, bands at 1 k-point): 2.2 min on 16 vCPUs (AMD EPYC).", "Together these used 49 vCPU-minutes."]}}